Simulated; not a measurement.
{"formula": "Ga2Sn2Bi", "space_group": "P4/mbm", "property": "optical response and colour of a metal", "method": {"name": "r²SCAN+rVV10", "program": "dft", "known_error": "In our tests on 21 metals, its reflectance near 633 nm missed the measured one by 4 percentage points in the median, but by 19 to 28 in copper, TiN and AuAl₂, and in an earlier test by 38 in VN."}, "notes": ["The spectrum is that of independent particles, without local fields or spin–orbit coupling. The free electrons' damping isn't calculated, but taken as 0.1 eV. The transitions between bands are smeared by 0.1 eV, and their lifetimes, which would smooth peaks and dips, are left out.", "A reflectance is a flat surface's at normal incidence, and the colour is that of its mirror reflection in daylight. They and ε are means over polarisations. The film is free-standing and has that mean ε, and the sunlight is AM1.5G. The sphere is far smaller than the wavelength, and a value for a range is a mean over photon energy.", "The lowest plasmon is taken as the first energy at which ε₁ rises through zero with an ε₂ under 2, or under 5 if that zero is sharp. The strongest peak of energy loss can lie far higher. Over 8 eV ε₁ often grazes zero, so the plasmon can be many eV wide, and another zero could have counted. Its energy hasn't been tested against measurement."], "structure": {"cell": {"a": 8.646, "c": 3.286}, "sites": [["Ga", "4g", 0.1353, 0.6353, 0], ["Sn", "4h", 0.3413, 0.8413, 0.5], ["Bi", "2b", 0, 0, 0.5]], "relaxed_in": "r²SCAN+rVV10", "starting_structure": "a calculated one from the Alexandria database"}, "values": {"unscreened_plasma_energy_of_free_electrons_eV": 7.13, "least_unscreened_plasma_energy_over_polarisations_eV": 6.36, "polarisation_of_plasmon_and_onset": "along c", "lowest_plasmon_eV": 13.55, "interband_onset_eV": null, "reflectance_percent": {"450 nm": 83, "550 nm": 85, "633 nm": 87, "650 nm": 87}, "permittivity_at_633_nm": {"ε1": -41, "ε2": 23}, "interband_ε2": {"0.5 eV": 262, "0.75 eV": 178, "1 eV": 112, "1.25 eV": 66, "1.5 eV": 45, "2 eV": 21, "3 eV": 9.5, "5 eV": 2.1}, "plasmonic_quality_−ε1/ε2_at_633_nm": 1.8, "colour_CIELAB": {"L*": 94, "a*": 1, "b*": 1, "C*": 2}, "sunlight_absorbed_by_an_opaque_piece_percent": 14, "daylight_through_a_10_nm_film_percent": 12, "width_of_hyperbolic_range_eV": 0.0, "absorption_of_a_small_sphere_in_water_um2_per_um3": {"400 to 700 nm": 5.0, "700 to 1350 nm": 1.0}, "mean_interband_ε2_from_800_to_2500_nm": 124}, "ground_state": {"method": "r²SCAN+rVV10", "program": "dft", "energy_above_hull_meV_per_atom": 160, "magnetic_order": "none"}, "notes_on_the_results": {"notes": ["The free electrons' plasma energy is 7.13 eV (6.4 across c and 8.5 along c). The plasmon is given for light polarised along c, where the crystal conducts best. With the transitions between bands, the lowest plasmon lies at 13.55 eV, where that polarisation's ε₁ rises through zero and ε₂, with the free electrons' part, is 0.23.", "For light polarised along c, the ε₂ of the transitions between bands is already over 1 at 0.3 eV, the lowest energy that is looked at, so no onset is given. A clear window, in which it stays under 1 just above the plasmon, is looked for only where the plasmon lies under 5 eV.", "The absorption of a small sphere of it in water has no strong, clear peak between 0.5 and 5 eV, but rises to 50 μm² per μm³ by 5 eV. The sphere's plasmon needs ε₁ near −3.5 and a small ε₂."]}, "run_times": {"this_property": ["r²SCAN+rVV10 single point with independent-particle optics (10 atoms, 252 k-points, 63-point k-mesh for the optics, 141 bands, k·p interpolation between the k-points): 2.0 min on 4 vCPUs (AMD EPYC)."]}}